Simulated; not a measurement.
{"formula": "Cd5TeS4", "space_group": "P3m1", "property": "band gap", "method": {"name": "HSE06, without phonons or spin–orbit coupling, but for the values that name the coupling", "program": "dft", "known_error": "In our tests on 27 semiconductors to which it gave under 1 eV, HSE06 missed the measured gap by 0.2 eV on average."}, "notes": ["The change that spin–orbit coupling makes to the gap is from HSE06 made self-consistent with it.", "The gap with the coupling is the one to compare with measurement.", "In our tests on 16 gaps under 4 eV, HSE06 with the coupling was 0.2 eV narrower than measured on average, and it can be 1 eV narrower in an ionic crystal."], "caution": "Some of these results are doubtful; see the notes after them.", "structure": {"cell": {"a": 4.233, "c": 34.508}, "sites": [["Cd", "1a", 0, 0, 0], ["Cd", "1a", 0, 0, 0.1915], ["Cd", "1a", 0, 0, 0.3827], ["Cd", "1a", 0, 0, 0.5739], ["Cd", "1a", 0, 0, 0.7868], ["Cd", "1b", "1/3", "2/3", 0.0959], ["Cd", "1b", "1/3", "2/3", 0.2871], ["Cd", "1b", "1/3", "2/3", 0.4783], ["Cd", "1b", "1/3", "2/3", 0.6689], ["Cd", "1b", "1/3", "2/3", 0.8821], ["Te", "1a", 0, 0, 0.7051], ["Te", "1a", 0, 0, 0.9183], ["S", "1a", 0, 0, 0.1178], ["S", "1a", 0, 0, 0.309], ["S", "1a", 0, 0, 0.5002], ["S", "1b", "1/3", "2/3", 0.0222], ["S", "1b", "1/3", "2/3", 0.2134], ["S", "1b", "1/3", "2/3", 0.4046], ["S", "1b", "1/3", "2/3", 0.5959], ["S", "1b", "1/3", "2/3", 0.809]], "relaxed_in": "r²SCAN+rVV10", "starting_structure": "a calculated one from the Materials Project"}, "values": {"band_gap_eV": 0.56, "gap_type": "direct", "valence_top_at": "Γ", "conduction_bottom_at": "Γ", "least_direct_gap_eV": 0.56, "band_gap_with_spin_orbit_eV": 0.25, "least_direct_gap_with_spin_orbit_eV": 0.25}, "measured": ["Measured on CdS0.8Te0.2 (alloy, wurtzite, P63mc): optical gap 2.0 eV (film, direct allowed transition, optical transmission).", "Measured on CdS0.8Te0.2 (alloy): optical gap 2.0 eV (film, direct allowed transition, Tauc plot)."], "ground_state": {"method": "r²SCAN+rVV10", "program": "dft", "energy_above_hull_meV_per_atom": 31, "band_gap_eV": 0.12, "band_gap_with_spin_orbit_eV": 0.0, "magnetic_order": "none"}, "notes_on_the_results": {"notes": ["In so narrow a gap the coupling may have inverted the bands, which this calculation doesn't check.", "The remaining notes are on the crystal's structure and ground state.", "Another structure of this formula, one from the Materials Project in space group I-4m2, lies 8 meV per atom below the crystal."]}, "run_times": {"this_property": ["HSE06 single point with band energies, 2 runs (20 atoms, 49 k-points): 61 s (bands at 1 k-point) and 91 s (bands at 4 k-points) on 32 vCPUs (AMD EPYC).", "HSE06 single point with band energies, 4 runs (20 atoms): from 47 s (16 k-points, bands at 1 k-point) to 86 s (25 k-points, bands at 4 k-points) on 16 vCPUs (AMD EPYC), summing to 4.5 min.", "HSE06+SOC single point with band energies, 3 runs (20 atoms, 25 k-points): from 13 min (bands at 1 k-point) to 30 min (bands at 4 k-points) on 8 vCPUs (AMD EPYC), summing to 70 min.", "Together these used 12 vCPU-hours."]}}